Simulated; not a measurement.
{"formula": "KMgHgCl5", "space_group": "C2/c", "property": "relaxed structure and formation energy", "method": {"name": "r²SCAN+rVV10", "program": "dft"}, "notes": ["A learned potential took the relaxation's first steps, and DFT finished it. No distortion of lower symmetry was looked for, except any that an order of spins or orbitals brings, so the crystal may be unstable against one.", "The values with spin–orbit coupling rest on a further run, with no atom moved. All the others leave it out.", "The hull is built from a list of measured and predicted phases of these elements, in the same method. Most of those were relaxed by a learned potential and then loosely by DFT, which in a few left the potential's cell as it was.", "A label such as Cl1 counts that element's sites, in the structure's order.", "The formation energy is relative to bcc K, hcp Mg, solid Hg and Cl₂ molecules.", "Our list of phases has no other structure of this formula, so none was compared.", "The gap of a halide in r²SCAN+rVV10 is typically 25 to 35% too narrow, by our tests."], "structure": {"cell": {"a": 8.363, "b": 11.658, "c": 9.238, "beta": 109.48}, "sites": [["K", "4e", 0, 0.34, 0.25], ["Mg", "4a", 0, 0, 0], ["Hg", "4e", 0, 0.6782, 0.25], ["Cl", "4e", 0, 0.0691, 0.25], ["Cl", "8f", 0.1154, 0.1954, 0.5901], ["Cl", "8f", 0.1923, 0.4413, 0.9633]], "relaxed_in": "r²SCAN+rVV10", "before_relaxation": {"source": "a calculated one from the Alexandria database", "space_group": "C2/c", "cell": {"a": 8.701, "b": 11.978, "c": 9.503, "beta": 111.49}, "sites": [["K", "4e", 0, 0.3326, 0.25], ["Mg", "4a", 0, 0, 0], ["Hg", "4e", 0, 0.685, 0.25], ["Cl", "4e", 0, 0.0621, 0.25], ["Cl", "8f", 0.1085, 0.1962, 0.5867], ["Cl", "8f", 0.1957, 0.4461, 0.9464]]}}, "values": {"formation_energy_eV_per_atom": -1.7, "energy_above_hull_meV_per_atom": 49, "cohesive_energy_eV_per_atom": 2.96, "band_gap_eV": 3.17, "gap_is_direct": false, "least_direct_gap_eV": 3.26, "density_g_per_cm3": 3.45, "volume_Å3_per_atom": 26.54, "magnetic_order": "none", "formation_energy_with_spin_orbit_eV_per_atom": -1.699, "band_gap_with_spin_orbit_eV": 3.16, "least_direct_gap_with_spin_orbit_eV": 3.24, "dimensions_of_bonding": 3, "is_polar": false, "nearest_neighbours_Å": {"Mg–Cl": 2.45, "Hg–Cl": 2.5, "K–Cl": 3.09}, "neighbours": {"K": "9 Cl at 3.09 to 3.72 Å", "Mg": "6 Cl (2 at 2.45, 2 at 2.51 and 2 at 2.57 Å) [MgCl₆ octahedron, angles 84 to 96°]", "Hg": "4 Cl (2 at 2.50 and 2 at 2.51 Å) [HgCl₄ tetrahedron, angles 98 to 121°]", "Cl1": "2 Mg at 2.45 Å (142° apart) and 1 K at 3.16 Å", "Cl2": "1 Hg at 2.50 Å, 1 Mg at 2.51 Å and 2 K at 3.09 and 3.41 Å", "Cl3": "1 Hg at 2.51 Å, 1 Mg at 2.57 Å and 2 K at 3.30 and 3.72 Å"}, "shortest_distances_of_other_pairs_Å": {"K–Hg": 3.94}, "lowest_mixture_of_other_formulas": [{"formula": "KMgCl3", "space_group": "Pnma", "share_of_atoms": 0.5, "formation_energy_eV_per_atom": -2.292, "structure_is_from": "Alexandria"}, {"formula": "KHg5Cl11", "space_group": "C2/m", "share_of_atoms": 0.425, "formation_energy_eV_per_atom": -1.026, "structure_is_from": "the Materials Project"}, {"formula": "MgCl2", "space_group": "R-3m", "share_of_atoms": 0.075, "formation_energy_eV_per_atom": -2.229, "structure_is_from": "the Materials Project"}], "energy_above_that_mixture_meV_per_atom": 49}, "notes_on_the_results": {"notes": ["Through its 6 Cl, Mg shares corners with 2 Mg (Mg–Cl–Mg 142°) and 4 Hg. Through its 4 Cl, Hg shares corners with 4 Mg. That count leaves out K.", "No moments survive from a start with parallel spins.", "The band gap is indirect, from the zone-boundary point k = (0, 1, 0) to Γ. The least direct gap lies at Γ. Here k is in the reciprocal axes of the conventional cell."], "on_the_method": {"known_error": "On compounds with a large volume per atom in our tests, it missed measured formation enthalpies by 0.06 eV per atom and volumes by 1.7% on average. Its competing phases and elements may have used any of our builds. Put on one zero, their energies agreed within 0.13 meV per atom in nine of ten, but about one magnetic run in fifty ended in another state."}}, "run_times": {"relaxation_and_ground_state": ["The learned potential PET-MAD, first guess at the structure, which DFT may not use (16 atoms): 8 s on 4 vCPUs (AMD EPYC).", "r²SCAN+rVV10 single point, 2 runs (16 atoms): 7 s (24 k-points, spin-polarised) and 7 s (100 k-points) on 16 vCPUs (Intel Xeon).", "r²SCAN+rVV10 single point (16 atoms, 18 k-points): 13 s on 4 vCPUs (Intel Xeon).", "r²SCAN+rVV10 relaxation (16 atoms, 24 k-points, 7 steps): 12 s on 16 vCPUs (Intel Xeon).", "r²SCAN+rVV10 single point with band energies (16 atoms, 24 k-points, bands at 56 k-points): 13 s on 16 vCPUs (Intel Xeon).", "r²SCAN+rVV10 single point with band energies (16 atoms, 24 k-points, bands at 10 k-points): 12 s on 4 vCPUs (Intel Xeon).", "r²SCAN+rVV10+SOC single point with band energies (16 atoms, 18 k-points, bands at 12 k-points): 12 s on 16 vCPUs (Intel Xeon).", "Together these used 16 vCPU-minutes."]}}